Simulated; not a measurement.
{"formula": "Ti4Ni15Sb", "space_group": "P4/mmm", "property": "Bader charges", "method": {"name": "r²SCAN, with Bader's analysis of the density", "program": "our DFT code", "known_error": "In our tests on over 100 crystals, our DFT code's and VASP's mean charges of an element differed by 0.01 e in the median, and by about 0.3 e at most, in perchlorates, where our DFT code's match a calculation with all the electrons."}, "notes": ["Sites are numbered by element in the order of the structure's list, and are given only where an element's atoms differ by 0.05 e or more.", "A Bader charge is not an oxidation state: in a salt it's usually smaller, and in an alloy it also counts how the atoms share the space.", "Our own script averages the atoms' charges, and gives any maximum of the density on a bond between two like atoms of a non-metal or metalloid to those atoms.", "Electrons between the atoms, as in an electride, count as an atom's unless the density has a maximum there.", "The values leave out spin–orbit coupling."], "structure": {"cell": {"a": 3.599, "c": 17.959}, "sites": [["Ti", "2g", 0, 0, 0.2038], ["Ti", "2g", 0, 0, 0.4011], ["Ni", "1c", 0.5, 0.5, 0], ["Ni", "2e", 0, 0.5, 0.5], ["Ni", "2h", 0.5, 0.5, 0.2043], ["Ni", "2h", 0.5, 0.5, 0.4015], ["Ni", "4i", 0, 0.5, 0.1066], ["Ni", "4i", 0, 0.5, 0.3032], ["Sb", "1a", 0, 0, 0]], "relaxed_in": "r²SCAN", "starting_structure": "a calculated one from the Alexandria database"}, "values": {"mean_charges_e": {"Ti": 1.46, "Ni": -0.41, "Sb": 0.28}, "charges_of_unlike_sites_e": {"Ni1": -0.16, "Ni2": -0.49, "Ni3": -0.45, "Ni4": -0.47, "Ni5": -0.29, "Ni6": -0.49}, "mean_basin_volumes_Å3": {"Ti": 8.8, "Ni": 12.1, "Sb": 16.1}}, "ground_state": {"method": "r²SCAN", "program": "our DFT code", "energy_above_hull_meV_per_atom": 18, "magnetic_order": "none"}, "run_times": {"this_property": ["Our DFT code, r²SCAN single point with Bader charges (20 atoms, 900 k-points): 38 s on 16 vCPUs (AMD EPYC)."]}}